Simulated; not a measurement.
{"formula": "PdPt6Cu", "space_group": "Fm-3m", "property": "orbital make-up of the electronic states", "method": {"name": "r²SCAN, with Löwdin's projections of the states", "program": "our DFT code", "known_error": "In our tests on 61 crystals, our DFT code and VASP agreed within 0.05 eV on a centre and 1 point on a share nine times in ten, but another choice of orbitals often changes a share by 10 to 60% of itself, and typically moves a centre by 0.1 eV, or by 0.3 for an early metal's d and 0.7 for a metal's p."}, "notes": ["Our DFT code projects the states on free atoms' orbitals, made orthogonal by Löwdin's method, and our own script averages over energy, so counts and shares are approximate.", "A shell's centre is the mean energy of the middle 80% of its filled states, over all its element's atoms, and its marks are the means around their 10% and 90% points. Its count includes its share of the bonds, so a formally empty shell has one too.", "Energies are from the Fermi level, and states are counted down to −12 eV. A shell may have gaps between its marks, so its centre is a mean and needn't be a level. Weight in a distant band can pull a mark far out, and the centre too.", "Densities of states are of both spins, and are converged to about 5%, except beside narrow peaks and in dips. Those at the Fermi level are averaged over about 0.1 eV, so beside a steep edge they take in its tail.", "The rest of the states lies in shells that aren't named, such as most elements' outer s, or in no orbital, as between the atoms. Most metals' empty p shells aren't projected on, so their neighbours' counts and shares take in part of that weight.", "These states are calculated without spin–orbit coupling, which would split Pt 5d."], "structure": {"cell": {"a": 7.793}, "sites": [["Pd", "4a", 0, 0, 0], ["Pt", "24d", 0, 0.25, 0.25], ["Cu", "4b", 0.5, 0.5, 0.5]], "relaxed_in": "r²SCAN", "starting_structure": "a calculated one from the Open Quantum Materials Database"}, "values": {"filled_shells": {"Pd 4d": {"electrons_per_atom": 9.2, "centre_eV": -3.03, "lower_mark_eV": -5.8, "upper_mark_eV": -0.6}, "Pt 5d": {"electrons_per_atom": 9.0, "centre_eV": -3.37, "lower_mark_eV": -6.0, "upper_mark_eV": -0.7}, "Cu 3d": {"electrons_per_atom": 9.8, "centre_eV": -1.97, "lower_mark_eV": -3.8, "upper_mark_eV": -0.7}}, "states_at_the_fermi_level_per_eV_per_atom": 1.17, "mean_states_per_eV_per_atom_in_ranges_from_the_fermi_level": {"−1.5 to 0 eV": 1.44, "−0.3 to 0 eV": 1.18, "0 to 0.3 eV": 1.01, "0 to 1.5 eV": 0.52}, "shares_at_the_fermi_level_percent": {"Pt 5d": 77, "Pd 4d": 17, "Cu 3d": 2, "the rest": 5}, "states_at_the_fermi_level_per_eV_per_atom_of_its_element": {"Pd 4d": 1.55, "Pt 5d": 1.2, "Cu 3d": 0.15}}, "ground_state": {"method": "r²SCAN", "program": "our DFT code", "energy_above_hull_meV_per_atom": 3, "magnetic_order": "none"}, "notes_on_the_results": {"notes": ["Within 1.5 eV of the Fermi level the density of states, per eV and atom and averaged over about 0.1 eV, is highest (1.92) at −0.65 eV. Within 1.5 eV of the Fermi level it is lowest (0.27) at +1.10 eV."]}, "run_times": {"this_property": ["Our DFT code, r²SCAN single point with density of states (8 atoms, 8×8×8 k-mesh, 15×15×15 k-mesh for the density of states): 29 s on 4 vCPUs (AMD EPYC)."]}}